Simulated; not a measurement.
{"formula": "Rb3FeF6", "space_group": "Fm-3m", "property": "magnetic ground state among collinear orders", "method": {"name": "r²SCAN+U (U = 2.5 eV on Fe)", "program": "dft", "known_error": "On oxides and halides with a U in our tests, it told rightly whether a magnet has a net moment or is an antiferromagnet in 158 of 184, missed measured ordered moments by 0.3 μB on average, and gave an order to 10 of 11 that really have none. Its competing phases and elements may have used one too. Put on one zero, their energies agreed within 0.13 meV per atom in nine of ten, but about one magnetic run in fifty ended in another state."}, "notes": ["The moments are spins alone, and a site's is that within a sphere whose radius is about 0.4 of its atom's shortest bond.", "In our tests on five chlorides and bromides, the gap in r²SCAN with a U was up to 1.5 eV too narrow. We have tested no fluoride, whose gap may be several eV too narrow."], "caution": "Some of these results are doubtful; see the notes after them.", "structure": {"cell": {"a": 9.096}, "sites": [["Rb", "4a", 0, 0, 0], ["Rb", "8c", 0.25, 0.25, 0.25], ["Fe", "4b", 0.5, 0.5, 0.5], ["F", "24e", 0.2869, 0, 0]], "relaxed_in": "r²SCAN+U (U = 2.5 eV on Fe)", "starting_structure": "a calculated one from the Materials Cloud three-dimensional crystals database, as copied in the data set Massive Atomic Diversity"}, "values": {"magnetic_order": "antiferromagnetic", "kind_of_order_is_decided_in_this_method": false, "net_moment_μB_per_formula_unit": 0.0, "site_moments_μB": {"Fe": [4.09, -4.09], "F": [0.09, -0.09]}, "list_of_orders": [{"order": "the ground state's order (spins opposed in half of the Fe–Fe pairs at 6.43 Å)", "energy_meV_per_magnetic_atom": -0.4}, {"order": "spins opposed in 2/3 of the Fe–Fe pairs at 6.43 Å", "energy_meV_per_magnetic_atom": 0.0}, {"order": "parallel spins", "energy_meV_per_magnetic_atom": 0}, {"order": "no moments", "energy_meV_per_magnetic_atom": 3458}]}, "ground_state": {"method": "r²SCAN+U", "program": "dft", "energy_above_hull_meV_per_atom": 18}, "notes_on_the_results": {"notes": ["By their coarse meshes of k-points, the list's energies can be several meV off.", "The lowest orders that were compared lie within 1 meV per magnetic atom of each other, so in this method the crystal would order only below about 10 K, if at all, unless other pairs of spins couple more strongly.", "The crystal lies 18 meV per atom above another structure of this formula, one built by analogy with a form of Na₃FeF₆, in space group P2_1/c.", "The magnetic order is undecided, since the lowest states are too close to rank with confidence. One of them has a net moment of 5.0 μB per formula unit, and the values are for another. Spins are opposed in half of the Fe–Fe pairs at 6.43 Å and in all at 9.10 Å. The spins form alternating (111) layers, 5.3 Å apart. With its spins parallel, the net moment is 5.00 μB per formula unit, which counts the spin outside the spheres too.", "This is the lowest state found from four collinear starts. The list's distances and energies, per Fe, are from rougher runs with fewer k-points, on the structure relaxed from parallel spins. With the full k-points, and relaxed only where that promised a gain, this state lies 0.4 meV per Fe below parallel spins. Relaxing this order promised next to no gain, so its structure is the one to which the parallel start relaxed. The gap depends on the order: in r²SCAN+U and on the same k-points, another state, with a net moment of 5.0 μB per formula unit, has a gap that is 0.16 eV narrower. In the list, the state at +3458 is a metal."]}}